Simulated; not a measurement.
{"formula": "Ru4Ga3Ge", "space_group": "Pmmm", "property": "orbital make-up of the electronic states", "method": {"name": "r²SCAN, with Löwdin's projections of the states", "program": "our DFT code", "known_error": "In our tests on 61 crystals, our DFT code and VASP agreed within 0.05 eV on a centre and 1 point on a share nine times in ten, but another choice of orbitals often changes a share by 10 to 60% of itself, and typically moves a centre by 0.1 eV, or by 0.3 for an early metal's d and 0.7 for a metal's p."}, "notes": ["Our DFT code projects the states on free atoms' orbitals, made orthogonal by Löwdin's method, and our own script averages over energy, so counts and shares are approximate.", "A shell's centre is the mean energy of the middle 80% of its filled states, over all its element's atoms, and its marks are the means around their 10% and 90% points. Its count includes its share of the bonds, so a formally empty shell has one too.", "Energies are from the Fermi level, and states are counted down to −12 eV, or −17 for Ga 4s, Ga 4p, Ge 4s and Ge 4p. A shell may have gaps between its marks, so its centre is a mean and needn't be a level. Weight in a distant band can pull a mark far out, and the centre too.", "Densities of states are of both spins, and are converged to about 5%, except beside narrow peaks and in dips. Those at the Fermi level are averaged over about 0.1 eV, so beside a steep edge they take in its tail.", "The rest of the states lies in shells that aren't named, such as most elements' outer s, or in no orbital, as between the atoms. Most metals' empty p shells aren't projected on, so their neighbours' counts and shares take in part of that weight."], "values": {"filled_shells": {"Ru 4d": {"electrons_per_atom": 7.5, "centre_eV": -2.17, "lower_mark_eV": -5.3, "upper_mark_eV": -0.4}, "Ga 4s": {"electrons_per_atom": 0.9, "centre_eV": -7.53, "lower_mark_eV": -9.6, "upper_mark_eV": -4.4}, "Ga 4p": {"electrons_per_atom": 2.0, "centre_eV": -4.08, "lower_mark_eV": -8.4, "upper_mark_eV": -1.2}, "Ge 4s": {"electrons_per_atom": 1.2, "centre_eV": -9.84, "lower_mark_eV": -11.5, "upper_mark_eV": -6.1}, "Ge 4p": {"electrons_per_atom": 2.5, "centre_eV": -4.52, "lower_mark_eV": -7.9, "upper_mark_eV": -1.6}}, "states_at_the_fermi_level_per_eV_per_atom": 0.77, "mean_states_per_eV_per_atom_in_ranges_from_the_fermi_level": {"−1.5 to 0 eV": 1.11, "−0.3 to 0 eV": 0.89, "0 to 0.3 eV": 0.47, "0 to 1.5 eV": 0.26}, "shares_at_the_fermi_level_percent": {"Ru 4d": 87, "Ga 4p": 6, "Ge 4p": 2, "Ga 4s": 2, "Ge 4s": 1, "the rest": 3}, "states_at_the_fermi_level_per_eV_per_atom_of_its_element": {"Ru 4d": 1.35, "Ga 4s": 0.034, "Ga 4p": 0.12, "Ge 4s": 0.044, "Ge 4p": 0.11}}, "structure": {"cell": {"a": 3, "b": 4.242, "c": 8.482}, "sites": [["Ru", "1a", 0, 0, 0], ["Ru", "1c", 0, 0, 0.5], ["Ru", "2r", 0, 0.5, 0.258], ["Ga", "1f", 0.5, 0.5, 0], ["Ga", "2s", 0.5, 0, 0.2459], ["Ge", "1h", 0.5, 0.5, 0.5]], "relaxed_in": "r²SCAN", "starting_structure": "a calculated one from the Alexandria database"}, "ground_state": {"method": "r²SCAN", "program": "our DFT code", "energy_above_hull_meV_per_atom": 2, "magnetic_order": "none"}, "notes_on_the_results": {"notes": ["Within 1.5 eV of the Fermi level the density of states, per eV and atom and averaged over about 0.1 eV, is highest (1.40) at −0.75 eV. It stays above half of that from −2.33 to +0.03 eV, which reaches beyond those 1.5 eV. Within 1.5 eV of the Fermi level it is lowest (0.17) at +1.30 eV."]}, "run_times": {"this_property": ["Our DFT code, r²SCAN single point with density of states (8 atoms, 540 k-points, 2,816-point k-mesh for the density of states): 17 s on 16 vCPUs (AMD EPYC)."]}}